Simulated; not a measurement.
{"formula": "La2Au4GaSi3", "space_group": "P-4m2", "property": "orbital make-up of the electronic states", "method": {"name": "r²SCAN, with Löwdin's projections of the states", "program": "our DFT code", "known_error": "In our tests on 61 crystals, our DFT code and VASP agreed within 0.05 eV on a centre and 1 point on a share nine times in ten, but another choice of orbitals often changes a share by 10 to 60% of itself, and typically moves a centre by 0.1 eV, or by 0.3 for an early metal's d and 0.7 for a metal's p."}, "notes": ["Our DFT code projects the states on free atoms' orbitals, made orthogonal by Löwdin's method, and our own script averages over energy, so counts and shares are approximate.", "A shell's centre is the mean energy of the middle 80% of its filled states, over all its element's atoms, and its marks are the means around their 10% and 90% points. Its count includes its share of the bonds, so a formally empty shell has one too.", "Energies are from the Fermi level, and states are counted down to −12 eV, or −17 for La 5d, Ga 4s, Ga 4p and Si 3p. A shell may have gaps between its marks, so its centre is a mean and needn't be a level. Weight in a distant band can pull a mark far out, and the centre too.", "Densities of states are of both spins, and are converged to about 5%, except beside narrow peaks and in dips. Those at the Fermi level are averaged over about 0.1 eV, so beside a steep edge they take in its tail.", "The rest of the states lies in shells that aren't named, such as most elements' outer s, or in no orbital, as between the atoms. Most metals' empty p shells aren't projected on, so their neighbours' counts and shares take in part of that weight.", "The d shell of La is wide enough to take in part of the neighbours' states, so its weight in the filled states and at the Fermi level can be too high.", "The f shell of La is empty in the free atom, so its count is mixed in from other states, and its weight in the filled states and at the Fermi level depends much on the projection.", "These states are calculated without spin–orbit coupling, which would split Au 5d."], "values": {"filled_shells": {"La 5d": {"electrons_per_atom": 2.3, "centre_eV": -2.8, "lower_mark_eV": -7.9, "upper_mark_eV": -0.4}, "La 4f": {"electrons_per_atom": 0.2, "centre_eV": -2.05, "lower_mark_eV": -6.1, "upper_mark_eV": -0.2}, "Au 5d": {"electrons_per_atom": 9.5, "centre_eV": -5.64, "lower_mark_eV": -7.0, "upper_mark_eV": -3.8}, "Ga 4s": {"electrons_per_atom": 1.3, "centre_eV": -6.62, "lower_mark_eV": -9.8, "upper_mark_eV": -1.7}, "Ga 4p": {"electrons_per_atom": 2.2, "centre_eV": -3.6, "lower_mark_eV": -8.4, "upper_mark_eV": -0.7}, "Si 3p": {"electrons_per_atom": 3.0, "centre_eV": -3.62, "lower_mark_eV": -7.0, "upper_mark_eV": -0.8}}, "states_at_the_fermi_level_per_eV_per_atom": 0.36, "mean_states_per_eV_per_atom_in_ranges_from_the_fermi_level": {"−1.5 to 0 eV": 0.44, "−0.3 to 0 eV": 0.34, "0 to 0.3 eV": 0.35, "0 to 1.5 eV": 0.31}, "shares_at_the_fermi_level_percent": {"La 5d": 30, "Si 3p": 27, "Au 5d": 12, "Ga 4p": 7, "La 4f": 6, "Ga 4s": 3, "the rest": 14}, "states_at_the_fermi_level_per_eV_per_atom_of_its_element": {"La 5d": 0.54, "La 4f": 0.11, "Au 5d": 0.11, "Ga 4s": 0.11, "Ga 4p": 0.27, "Si 3p": 0.33}}, "structure": {"cell": {"a": 4.381, "c": 10.375}, "sites": [["La", "2g", 0, 0.5, 0.2477], ["Au", "1a", 0, 0, 0], ["Au", "1b", 0.5, 0.5, 0], ["Au", "2g", 0, 0.5, 0.6306], ["Ga", "1c", 0.5, 0.5, 0.5], ["Si", "1d", 0, 0, 0.5], ["Si", "2g", 0, 0.5, 0.8682]], "relaxed_in": "r²SCAN", "starting_structure": "a calculated one from the Alexandria database"}, "ground_state": {"method": "r²SCAN", "program": "our DFT code", "energy_above_hull_meV_per_atom": 0, "magnetic_order": "none"}, "notes_on_the_results": {"notes": ["Within 1.5 eV of the Fermi level the density of states, per eV and atom and averaged over about 0.1 eV, is highest (0.56) at −1.40 eV. Within 1.5 eV of the Fermi level it is lowest (0.21) at +1.00 eV."]}, "run_times": {"this_property": ["Our DFT code, r²SCAN single point with density of states (10 atoms, 256 k-points, 1,575-point k-mesh for the density of states): 28 s on 16 vCPUs (AMD EPYC)."]}}